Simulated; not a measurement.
{"material": "amorphous C₅₁H₂₀Si₁₆N₁₃ at 2.572 g/cm³", "nominal_atomic_percent": {"C": 51.0, "H": 20.0, "N": 13.0, "Si": 16.0}, "how_its_cells_were_made": "Learned potentials (NEPs) cooled 6 melts of about 115 atoms (starting temperature 4000 K) at 8.8 to 35 K/ps, at the stated density. Of several coolings of each, the amorphous one of lowest energy was annealed by the learned potential PET-MAD. The amorphous ones were 6 from NEP89. VASP, in r²SCAN+rVV10 without spin, then relaxed each glass's atoms at 0 K. Springs hindered gas molecules from forming while it was hot. The density is an input. So fast a quench leaves far more dangling bonds than a real film has, and the composition may really crystallise or unmix.", "caution": "Some of these results are doubtful; see the notes after them.", "cell": "Number 2 of 6. One cell's values scatter about the glass's.", "atoms_in_the_cell": {"C": 59, "H": 23, "N": 15, "Si": 18}, "structure": {"method": "A learned potential's quench, last relaxed in r²SCAN+rVV10 by our DFT code.", "cubic_cell_side_angstrom": 9.777, "positions_angstrom": {"C": [[6.52, 7.69, 7.85], [2.42, 6.08, 1.81], [1.9, 3.98, 8.41], [2.62, 8.52, 1.72], [7.01, 6.16, 1.81], [8.87, 2.39, 1.84], [4.48, 0.68, 8.84], [0.65, 3.98, 9.29], [6.7, 8.54, 1.48], [2.62, 0.85, 0.54], [7.27, 1.29, 8.67], [3.46, 3.72, 2.83], [8.42, 0.95, 1.92], [4.83, 9.53, 2.6], [1.71, 9.67, 1.26], [0.86, 7.52, 0.63], [1.55, 4.99, 1.47], [8.06, 6.4, 2.83], [6.56, 3.66, 8.86], [6.96, 1.09, 2.12], [1.93, 7.33, 1.49], [7.86, 5.23, 5.28], [8.9, 8.23, 8.4], [6.75, 2.36, 2.93], [6.81, 0.03, 8.42], [4.58, 7.16, 1.95], [5.4, 9.55, 8.31], [5.81, 4.14, 7.61], [7.07, 5.05, 1.04], [5.69, 5.58, 7.64], [0.29, 6.45, 9.7], [6.07, 4.37, 0.3], [4.44, 6.15, 7.13], [5.21, 8.25, 7.91], [6.16, 9.72, 1.96], [5.0, 1.89, 9.32], [3.84, 5.98, 2.01], [6.82, 6.33, 7.81], [8.21, 3.01, 3.06], [2.97, 2.42, 2.41], [7.5, 8.63, 8.14], [4.88, 3.93, 0.88], [8.2, 5.88, 8.04], [3.85, 9.43, 5.42], [2.02, 1.87, 3.44], [8.6, 1.72, 8.3], [0.72, 8.9, 0.36], [3.19, 0.31, 9.2], [6.01, 7.23, 1.45], [3.22, 2.01, 1.11], [4.31, 2.66, 0.46], [3.96, 7.48, 7.66], [9.72, 9.27, 9.09], [6.34, 2.24, 9.01], [9.04, 6.79, 8.76], [4.22, 4.57, 1.96], [0.07, 0.83, 8.48], [3.96, 8.44, 2.07], [0.71, 5.16, 0.39]], "H": [[2.15, 5.02, 8.2], [1.42, 9.05, 3.93], [8.65, 0.41, 1.01], [8.71, 2.5, 3.9], [7.72, 8.5, 1.12], [4.84, 3.64, 7.55], [0.65, 3.06, 0.1], [8.04, 4.57, 1.01], [0.19, 2.48, 1.8], [7.61, 3.93, 8.76], [5.82, 7.05, 0.36], [9.53, 4.03, 8.69], [4.36, 0.07, 6.3], [8.87, 7.07, 2.51], [2.76, 9.17, 8.8], [3.37, 7.36, 8.59], [0.79, 1.38, 9.08], [2.75, 3.57, 8.96], [8.81, 2.62, 8.86], [8.48, 2.82, 0.92], [4.29, 0.69, 2.68], [6.06, 3.06, 2.45], [3.66, 5.4, 7.21]], "N": [[4.5, 2.16, 4.96], [2.08, 1.61, 6.42], [6.67, 0.18, 4.76], [8.61, 8.02, 5.24], [9.06, 0.25, 3.08], [0.65, 4.84, 3.91], [7.1, 2.62, 5.76], [9.71, 3.48, 6.46], [1.32, 8.68, 6.52], [2.56, 4.15, 5.61], [5.2, 4.73, 4.86], [5.8, 7.37, 4.65], [0.61, 6.12, 6.37], [9.24, 0.81, 5.78], [2.92, 6.76, 4.98]], "Si": [[1.59, 3.79, 2.92], [6.17, 1.8, 4.63], [3.91, 3.71, 4.63], [8.38, 9.64, 4.66], [5.3, 8.99, 4.38], [9.71, 7.69, 6.55], [8.57, 2.2, 6.49], [6.5, 4.21, 5.89], [1.64, 3.24, 6.73], [9.05, 5.07, 6.64], [1.01, 0.34, 2.98], [8.67, 4.79, 3.65], [4.62, 6.29, 5.27], [0.84, 0.51, 6.78], [2.88, 8.09, 6.16], [1.67, 5.57, 5.14], [7.48, 6.87, 4.57], [3.04, 1.24, 5.02]]}}, "density": {"method": "It's an input.", "g_per_cm3": 2.57}, "pressure": {"method": "The static pressure at that density, in r²SCAN+rVV10 by our DFT code.", "known_error": "It was within 1.5 GPa of VASP's in 19 films. It depends on the quench, and isn't a prediction of a deposited film's stress.", "gpa": 8.6}, "thermal_conductivity": {"method": "Calculated by the harmonic theory of Allen and Feldman, in r²SCAN+rVV10 without spin, by our plane-wave PAW DFT code. That relaxed the cell's atoms again at its volume, to 0.003 eV/Å, and found its force constants by perturbation theory, at 500 eV and the k-point (¼, ¼, ¼). They were interpolated to 4×4×4 wavevectors. The long-ranged forces of the Born charges are left out in this cell, where the filled and empty levels at that k-point, which may be a defect's, lie within 0.5 eV, and the levels there are smeared by 0.05 eV. A mode's diffusivity sums its couplings to the others by the heat flux, and we gave that sum's delta function a Gaussian's standard deviation of 2.4 meV, which is four spacings of the lower half of the modes. The modes have Bose–Einstein statistics, and the structure is frozen at every temperature. Anharmonicity, the long free paths of sound waves, any electrons' heat and a film's interfaces are left out.", "known_error": "It failed its check, and can read far too low. For 17 films of silicon nitride, silicon and carbon at room temperature, it gave a median 0.7 of the measured value, and 0.4 to 1.0 for eight in ten. It told them apart no better than one constant does. Hydrogenated silicon came out at a third of the measured value, and a bulk diamond-like carbon at under a tenth. Three carbon films read 0.8 to 1.5 at room temperature, and 0.4 to 0.9 at 100 K.", "cautions": ["Some of these results are doubtful; see the notes after them."], "at_300_k_w_per_m_k": 1.38, "along_x_y_and_z_at_300_k_w_per_m_k": [1.51, 1.86, 0.775], "by_temperature_w_per_m_k": {"100 K": 0.468, "150 K": 0.774, "200 K": 1.03, "250 K": 1.22, "300 K": 1.38, "400 K": 1.6, "500 K": 1.74, "600 K": 1.83}, "notes_on_the_results": {"cautions": ["In this cell, halving or doubling the Gaussian changes the value at 100 K by 17%."]}}, "notes_on_the_results": {"caution": ["Some or all of this glass's cells have partly unmixed, into domains about as wide as a cell. So the values can depend on the cell's size, and needn't be a uniform glass's."]}, "run_times": ["r²SCAN+rVV10 relaxation, perturbation theory and Allen–Feldman sums in our DFT code (115 atoms): 464 s on 16 vCPUs (AMD EPYC)."]}